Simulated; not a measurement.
{"formula": "C10H10N4O2", "space_group": "C2/c", "property": "spin–orbit splittings at the band edges", "method": {"name": "r²SCAN with spin–orbit coupling", "program": "dft", "known_error": "In our tests on 11 semiconductors with no atom heavier than tellurium, r²SCAN's split-off energies were typically 5% under the measured ones (in Carrier and Wei, arXiv:cond-mat/0403409), while its gaps are usually too narrow, and its spin splittings have had only one test against measurement (Sakano et al., arXiv:1205.3005)."}, "notes": ["The bands, and so the gap, were made self-consistent with spin–orbit coupling, with no atom moved.", "The crystal has an inversion, which with time reversal keeps every level twofold, so no band's spins are split.", "Coordinates of k are in the reciprocal axes of the conventional cell.", "The remaining notes are on the crystal's structure and ground state.", "In a crystal of molecules, the gap in r²SCAN+rVV10 was typically 35 to 45% narrower than by G₀W₀ in our tests."], "caution": "The crystal's structure or ground state is in some doubt; see the notes after the results.", "structure": {"cell": {"a": 11.029, "b": 9.47, "c": 9.722, "beta": 115.36}, "sites": [["C", "8f", 0.0245, 0.2466, 0.4482], ["C", "8f", 0.0568, 0.0237, 0.3249], ["C", "8f", 0.0849, 0.3242, 0.5958], ["C", "8f", 0.2004, 0.0625, 0.5661], ["C", "8f", 0.2239, 0.065, 0.0182], ["H", "8f", 0.0286, 0.4207, 0.5865], ["H", "8f", 0.0819, 0.2565, 0.6857], ["H", "8f", 0.1903, 0.3492, 0.6285], ["H", "8f", 0.2014, 0.3572, 0.919], ["H", "8f", 0.2478, 0.1157, 0.674], ["O", "8f", 0.0767, 0.2802, 0.161], ["N", "8f", 0.0928, 0.1209, 0.443], ["N", "8f", 0.1344, 0.0885, 0.8697]], "relaxed_in": "r²SCAN+rVV10", "starting_structure": "a measured one from the Crystallography Open Database"}, "values": {"r²SCAN_gap_without_the_coupling_eV": 2.93, "r²SCAN_gap_with_the_coupling_eV": 2.93, "valence_top_at": "near k = (0.17, 0.08, −0.25)", "conduction_bottom_at": "near k = (0.64, 0, 0.19)", "valence_spin_splitting_meV": 0, "valence_spin_splitting_coefficient_α_eV_Å": 0, "conduction_spin_splitting_meV": 0, "conduction_spin_splitting_coefficient_α_eV_Å": 0}, "ground_state": {"method": "r²SCAN+rVV10", "program": "dft", "energy_above_hull_meV_per_atom": 230, "magnetic_order": "none"}, "notes_on_the_results": {"notes": ["Without the coupling, neither edge is a threefold level that lies clear of the other bands, so no split-off energy is given.", "The remaining notes are on the crystal's structure and ground state.", "Its volume ends 11% smaller and its cell's a ends 8% shorter than in the measured structure from which it began. The calculation leaves out thermal and zero-point expansion."]}, "run_times": {"this_property": ["r²SCAN single point, 2 runs (52 atoms): 7 s (30 k-points) and 9 s (100 k-points) on 16 vCPUs (AMD EPYC).", "r²SCAN single point with band energies, 2 runs (52 atoms, 30 k-points): 12 s (bands at 60 k-points) and 14 s (bands at 80 k-points) on 16 vCPUs (AMD EPYC).", "r²SCAN+SOC single point with band energies (52 atoms, 30 k-points, with a search for the band edges over many further k-points): 22 s on 16 vCPUs (AMD EPYC).", "Together these used 17 vCPU-minutes."]}}